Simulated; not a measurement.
{"step": "Ti(CH2)* → Ti* + CH2*", "face": "C54-TiSi₂(111)", "about": "Part of a network of reactions for the thermal atomic layer deposition of TiSi2 on itself. The slab was cut from the crystal at rev-vdW-DF2's lattice (a = 4.805, b = 8.267, c = 8.541 Å), and is 6.9 Å thick, with its lowest 42% of atoms held and Si outermost. In rev-vdW-DF2 it had the lowest surface energy of 26 endings of 9 low-index faces that aren't polar, each in its smallest cell, at chemical potentials midway between those of the film's equilibria with its two neighbouring solids. In rev-vdW-DF2's tests of this slab with Cl, CO and an adatom, a finer k-mesh than the energies' moved an energy of adsorption by up to 0.01 eV (1.1%), a wider cell (where the site was the same) by 0.006 eV (0.5%), and more held layers by 0.04 eV (3.5%), where the percentages are of those energies' mean size. The film is taken to be this form of the crystal, though it may grow in another, or be amorphous.", "method": "Plane-wave PAW DFT in our DFT code. rev-vdW-DF2 made the structures and vibrations, from starts that learned potentials proposed, and r²SCAN+rVV10, optB88-vdW and RPBE are single points on those structures. optB88-vdW is close kin to rev-vdW-DF2, so their agreement shows little, and RPBE has no dispersion, so it binds large fragments too weakly. A star marks what is adsorbed. Each fragment is alone in its cell on a clean face, where a film that grows is crowded and rough. Energies are electronic, with no zero-point energy unless they say so. The slab is Ti24Si48, with its lowest 30 atoms held, in a cell of 1.36 nm² by 22.5 Å, with a dipole correction. Its k-mesh is 2×2 shifted for structures and 3×3 for energies, which are extrapolated from a Gaussian smearing of 0.2 eV. Each energy had a search for lower electronic states. rev-vdW-DF2's also tested for a magnet, and the other methods have spin only where it found one. Wavenumbers are with the slab held still, so by the reduced mass the stretch of a bond to one of its atoms is too low, by up to about half where that atom is much the lighter. Reactants and products are each at their lowest found, and apart, from runs that aren't among those timed here. Atoms count as bonded within 1.22 times the sum of their covalent radii plus 0.1 Å, and hollows of different stacking aren't told apart.", "search": "The learned potential PET-MAD began 18 scans and 40 guesses with the bonds half made, and refined the lowest, which it also tried at 24 other places. Another learned potential climbed from 32 copies of the lowest tops. DFT tried 3 of the lowest paths, and a lower one may exist. Moves between sites and conformers are taken to be faster than the step. One calculator jumped between all these structures, which is the likely cause of any warning on its trajectory's energy.", "known_errors": ["Against 15 barriers of small molecules on Ru, Rh, Ir and NiAl, derived from measurements (three are those of functionals that match molecular beams, one of them RPBE), the mean absolute error was 0.41 eV (46% of the mean size) in rev-vdW-DF2, 0.50 (55%) in r²SCAN+rVV10, 0.35 (39%) in optB88-vdW and 0.16 (18%) in RPBE. On average rev-vdW-DF2 put the 7 from the gas 0.56 eV (77%) too low, the 5 splittings on the surface 0.29 eV (31%) too low and the 3 recombinations 0.28 eV (22%) too high. In rev-vdW-DF2, 29 differences between them of over 0.2 eV (0.87 on average) were 58% off, and 86% had the right sign. So rev-vdW-DF2 missed our pass mark (0.2 eV and 25%, with differences under 50% off and 85% right in sign). RPBE met it. Trends between faces are barely tested. No measured case had a halogen, a precursor or a large ligand, or was on Mo or a silicide.", "In all 26 whole reactions that were checked against tabulated enthalpies (of metal halides, carbonyls and RuO₄), all four methods put the way from the gaseous precursor to the film too far uphill, by a mean 1.6 to 1.9 eV a molecule (47% to 57% of the mean size). Their spread doesn't show this error, and how it's shared among the steps is unknown.", "A random 162 steps were searched again on PET-MAD alone, about three times as hard and from another seed. In rev-vdW-DF2 its top was over 0.1 eV lower (about 14% of a typical barrier) in 24, and that much higher in 11. Only 10 of the lower ones were converged saddles that lead to the products, and those were at most 0.5 eV lower.", "As a test of the program alone, VASP made r²SCAN+rVV10 single points on the same structures for 1099 steps of smaller fragments without spin. Its barriers differed from our DFT code's by a mean 0.004 eV (0.6% of their mean size), and by at most 0.03."], "outcome": "The top is a saddle that was converged on DFT's forces, with a negative curvature along its mode. DFT relaxations from its two sides gave the structures before and after it. Those could stop at 0.05 eV/Å, so either may be a shelf and no true minimum.", "top_above_the_reactants_eV": {"rev-vdW-DF2": 0.82, "r²SCAN+rVV10": 0.85, "optB88-vdW": 0.78, "RPBE": 0.81, "range": "0.07 eV, 9% of their mean size (0.07 eV without RPBE)"}, "reaction_energy_eV": {"rev-vdW-DF2": 0.24, "r²SCAN+rVV10": 0.22, "optB88-vdW": 0.25, "RPBE": 0.22, "range": "0.03 eV, 13% of their mean size (0.03 eV without RPBE)", "signs": "agree"}, "rates": {"about": "By transition-state theory, at kT/h over the highest in free energy of the top and the two sides, with no tunnelling, diffusion or count of equivalent paths. Where two fragments meet, a constant is per site, and is to be multiplied by both coverages. The adsorbate's atoms vibrate harmonically on a rigid slab, with imaginary modes and those under 50 cm⁻¹ raised to that, which understates the entropy of what is loosely bound.", "°C": [200, 300, 400], "forward": {"rev-vdW-DF2_zero_point_change_to_the_top_eV": 0.01, "rev-vdW-DF2_prefactor_over_the_top_at_300_°C_per_s": "4.4e+12", "log10_rate_constant_per_s": {"rev-vdW-DF2": [3.8, 5.4, 6.5], "r²SCAN+rVV10": [3.5, 5.1, 6.3], "optB88-vdW": [4.2, 5.7, 6.7], "RPBE": [4.0, 5.5, 6.6], "range": [0.7, 0.6, 0.4], "range_without_RPBE": [0.7, 0.6, 0.4]}}, "backward": {"rev-vdW-DF2_zero_point_change_to_the_top_eV": -0.02, "rev-vdW-DF2_prefactor_over_the_top_at_300_°C_per_s": "8.0e+12", "log10_rate_constant_per_s": {"rev-vdW-DF2": [6.9, 8.0, 8.8], "r²SCAN+rVV10": [6.5, 7.6, 8.4], "optB88-vdW": [7.4, 8.4, 9.1], "RPBE": [6.9, 8.0, 8.7], "range": [0.9, 0.8, 0.7], "range_without_RPBE": [0.9, 0.8, 0.7]}}}, "in_rev-vdW-DF2": {"apart": {"Ti(CH2)*": "Ti to 4 Si and 2 Ti; C to 1 Si and 1 Ti", "Ti*": "Ti to 4 Si and 2 Ti", "CH2*": "C to 2 Si and 1 Ti; H to 1 Ti"}, "along_the_path": {"before": {"eV_against_the_top_on_the_structures_mesh": -0.21, "parting_Ti1–C2_Å": 2.23, "bonded": "Ti to 4 Si and 3 Ti; C to 1 Si and 1 Ti"}, "top": {"eV_against_the_top_on_the_structures_mesh": 0.0, "parting_Ti1–C2_Å": 3.77, "bonded": "Ti to 4 Si and 2 Ti; C to 1 Si and 1 Ti"}, "after": {"eV_against_the_top_on_the_structures_mesh": -0.07, "parting_Ti1–C2_Å": 3.94, "bonded": "Ti to 4 Si and 2 Ti; C to 1 Si and 2 Ti"}}, "at_the_top": {"bonds_to_the_slab_Å": {"Ti1–Si(s)": [2.52, 2.6, 2.6, 2.63], "Ti1–Ti(s)": [2.57, 3.11], "C2–Si(s)": [1.85], "C2–Ti(s)": [2.23]}, "own_bonds_Å": {"C2–H3": 1.1, "C2–H4": 1.1}, "bader_charge_e": -0.14, "bader_charges_e": {"Ti1": 0.96, "C2": -1.14, "H3": 0.02, "H4": 0.02}, "work_function_eV": {"clean": 4.68, "with_it": 4.36}, "d_band_centre_of_the_bonded_atoms_when_clean_eV": 1.1, "moment_of_the_cell_μB": 0.75, "largest_move_of_a_slab_atom_Å": 0.56, "wavenumbers_cm-1": "61 173 201 234 313 423 566 710 764 1306 2921 2995", "structure_Å": "Ti1 0.00 0.00 0.61; C2 -1.93 3.23 0.81; H3 -2.87 3.76 1.00; H4 -1.20 3.47 1.60; Ti(s) -0.34 0.37 -1.91; Ti(s) 2.62 -0.41 -1.01; Si(s) 1.46 1.86 -0.47; Si(s) -1.24 -1.92 -0.62; Si(s) -2.07 1.42 0.43; Si(s) 1.18 -2.29 0.06; Ti(s) -0.52 3.37 -0.90"}}, "doubts": ["Some of these results are doubtful; see the notes after them."], "notes_on_the_results": {"doubts": ["On a rigid slab the saddle has no imaginary mode, so its lowest one is left out of the rates."]}, "run_times": ["a search for a fragment's poses with the learned potential PET-MAD (76 atoms): 214 s on 16 vCPUs (AMD EPYC).", "a search for a step's saddles with the learned potential PET-MAD (76 atoms): 721 s on 16 vCPUs (AMD EPYC).", "rev-vdW-DF2 search for a saddle and its ends in our DFT code, with the learned potential PET-MAD choosing the steps, 2 runs (76 atoms): 844 to 1,054 s each on 16 vCPUs (AMD EPYC).", "rev-vdW-DF2 relaxation of a slab in our DFT code (72 atoms): 25 s on 16 vCPUs (AMD EPYC).", "rev-vdW-DF2 single point on a slab in our DFT code, with a search for lower electronic states, 3 runs (72 to 76 atoms): 15 to 210 s each on 16 vCPUs (AMD EPYC).", "r²SCAN+rVV10 single point on a slab in our DFT code, with a search for lower electronic states, 2 runs (72 to 76 atoms): 68 to 267 s each on 16 vCPUs (AMD EPYC).", "optB88-vdW single point on a slab in our DFT code, with a search for lower electronic states, 2 runs (72 to 76 atoms): 23 to 214 s each on 16 vCPUs (AMD EPYC).", "RPBE single point on a slab in our DFT code, with a search for lower electronic states, 2 runs (72 to 76 atoms): 31 to 182 s each on 16 vCPUs (AMD EPYC).", "searches for saddles and their ends with a learned potential, and not DFT (76 atoms): 19 s on one shared H100.", "rev-vdW-DF2 force constants of an adsorbate by finite differences in our DFT code (76 atoms): 464 s on 16 vCPUs (AMD EPYC)."]}